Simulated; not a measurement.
{"title": "F• taking H from (*Si)₃SiH, on Si(111), with one H on each top Si atom", "sort": "abstraction by a radical", "process": "chemical etching, by neutral molecules or atoms in a vacuum, with no ions, light or solvent", "equation": "(*Si)₃SiH + F(g) → (*Si)₃Si• + HF(g)", "notation": "A star marks an atom that is bound to the rest of the solid, a dot a dangling bond, and (g) one molecule or atom in the gas.", "surface": "Si(111), with one H on each top Si atom.", "molecules": ["F, fluorine atom"], "series": [{"series": "A radical takes an atom from the surface (the surface: Si(111), with one H on each top Si atom; the site: 1; the bond: to H; the atom's end groups: H; the atom's bonds to the solid: 3)", "what_changes": "the etchant", "here": "F"}, {"series": "A radical takes an atom from the surface (the etchant: F; the atom's end groups: H; the atom's bonds to the solid: 3; the kind of bond: an end group's)", "what_changes": "the surface and its site", "here": "Si(111), with one H on each top Si atom; site 1; (*Si)₃SiH; bond to H"}], "method": {"slab": "The slab was cut from the bulk crystal, with 3 bilayers and an H-capped back. The lowest bilayer and its H are held. For this record DFT relaxed all but the 27 held atoms of the slab's 72 (Si₅₄H₁₈), in a periodic cell of 11.53 by 11.53 Å at 120° (1.15 nm²) that is 25 Å high. The cell's sides and the held atoms' places were set beforehand, with our DFT code, another plane-wave PAW code.", "dft": "Plane-wave PAW DFT in VASP 6.6.1, with a cutoff of 500 eV, a 2×2 mesh of k-points shifted from Γ by 0.5 and 0.5 of a step, Gaussian smearing of 0.01 eV and a dipole correction. Each gas is one molecule in a box, at the same cutoff. The PAW datasets are VASP's F_GW_new, H_GW and Si, whose projectors are applied in real space on slabs. Structures were converged on r²SCAN+rVV10's own forces, to 0.03 eV/Å unless a doubt says otherwise, by our optimiser, in which a learned potential only chooses the next point. Each energy is then a single point from a fresh start, with its total moment held at a whole number. Where a closed shell on a slab had orbitals that polarise easily, or a narrow gap, a start with opposed moments was tried too, and a triplet if that won, if the gap was narrow or, in r²SCAN+rVV10, if one atom had filled and empty levels close together. A molecule with a small gap was tried at other total moments. Other methods began from r²SCAN+rVV10's moments, and on a slab kept an open shell's total. The lowest state is given, and that search can miss a lower one. The values in HSE06-D3(BJ), rev-vdW-DF2 and RPBE are such single points on r²SCAN+rVV10's structures, and not those methods' own minima or saddles. RPBE has no dispersion term, so can put a state that dispersion binds, as it does a large adsorbed molecule, far too high. Short launches in RPBE start each run, seed its spins, and print the charges of r²SCAN+rVV10's orbitals, which they then hold still. Their energies and forces, of which VASP can warn, aren't used. HSE06's exact exchange is on VASP's coarser grid (PRECFOCK = Fast), which by an estimate puts about 1% of such cases off by 0.02 to 0.05 eV, or over 10% of a small value.", "search": "Paths were searched with the potential PET-MAD (PET-MAD-S 1.6, learned from r²SCAN without spin), with D3(BJ) added. From 1 choice of reacting atoms it relaxed 103 poses with the bonds half made, tried to climb from 12 of them to saddles, and drove the bonds from 10 other starts, and found 12 paths, repeats included. One of the lowest paths was then tried in DFT. A lower path, or another reaction altogether, may exist. Any barrier between the gas and the path's start wasn't searched for in DFT. Beside those counts, a second search from 28 new starts, with another learned potential, offered DFT one further path. The lowest product was also sought by a second search, from new starts.", "clusters": "A value “on a cluster” is the slab's in HSE06-D3(BJ), plus the named method's less HSE06-D3(BJ)'s on H16FSi7, which is cut from each structure around the reacting atoms, with H on its 13 cut bonds. A gas is its own cluster. Those runs are PySCF's, all-electron and scalar-relativistic (X2C), with density fitting and no counterpoise correction. The functionals are in x2c-TZVPPall with added diffuse functions, and the VV10 and rVV10 terms are evaluated on densities that were converged without them. CCSD(T) is on restricted Hartree–Fock orbitals in x2c-TZVPPall, with a frozen core, and without the empty natural orbitals that MP2 and HSE06 hardly fill. MP2 adds those orbitals and the step to x2c-QZVPPall with diffuse functions, without extrapolating. Whatever the cluster leaves out, such as most of a molecule's binding by dispersion, stays the hybrid's. As a test of the cut, the change from r²SCAN+rVV10 to HSE06-D3(BJ) in the reaction energy differs by 0.05 eV between cluster and slab, or 2% of that value. In six steps of deposition, ωB97M-V's values on a cluster lay a mean 0.07 eV (6%) from its values on the whole slab in our DFT code, mostly binding more, and 0.19 eV (25%) for one adsorption.", "zero_point_terms": "They are harmonic, from the vibrations of 6 atoms at and around the reacting bonds, with all the others held. DFT's are from central differences of 0.03 Å, which soften the turning of an X–H, so that a free H₂'s or HF's reads up to about 200i cm⁻¹. "}, "known_errors": ["For five abstractions of H from silanes and germane by H or Br atoms in the gas, whose measured activation energies are 0.03 to 0.22 eV, r²SCAN+rVV10 and HSE06-D3(BJ) gave no barrier, and CCSD(T) on r²SCAN+rVV10's paths was 67% too low, so all missed our mark. These checks, and any counts of repeated searches, are from calculations in our DFT code, another code. The quickest 26 of 28 steps that were searched afresh in both codes had the same sort of outcome, though in one a search found only a part of the path. Their r²SCAN+rVV10 barriers and other energies differed by a mean 0.018 eV (under 2%), and by at most 0.05 eV but for two reaction energies (0.13 and 0.28 eV), whose searches probably found different products. The other 2 weren't compared.", "In a random 44 steps with a whole barrier, a harder search from another seed moved that by a mean 0.04 eV (3%), and lowered no highest saddle by over 0.05 eV, but in two it found only a barrier 0.3 or 0.5 eV (5 or 48%) higher. Of eight with a partial or stray path, it lowered one by 1.05 eV (75% of those barriers' mean). Of 11 with no barrier, it gave a saddle in one. ", "Energies are electronic ones, extrapolated to no smearing, with no zero-point, thermal or entropy terms and no spin–orbit coupling. They hold for this slab and coverage, and the slab's size wasn't varied for this case."], "doubts": ["Semilocal DFT spreads an unpaired electron too widely, which usually lowers a radical's barriers, and can remove them.", "Some of these results are doubtful; see the notes after them."], "reacting_bonds": {"mechanism_searched": "The radical takes H from Si, and leaves with it.", "site_and_mechanism": "directly", "bonds_to_form": ["F73–H64"], "bonds_to_break": ["Si46–H64"]}, "outcome": "No barrier was found along this path. DFT followed it downhill to the reacted state. It starts 0.59 eV below the reactants apart, with the gas's nearest atom 2.6 Å from one of the surface's. The step's largest rise is from the path's end to the products apart.", "values": [{"quantity": "barrier from the path's start to its end", "definition": "No saddle was found, in r²SCAN+rVV10. The other methods didn't test that.", "eV": {"r²SCAN+rVV10": 0.0}}, {"quantity": "largest rise", "definition": "Each method's own largest rise from one state to a later one, between the reactants and the products, among the states that it calculated. In r²SCAN+rVV10 it's from the path's end to the products apart.", "eV": {"r²SCAN+rVV10": 0.18, "CCSD(T) on a cluster": 0.1, "HSE06-D3(BJ)": 0.17, "rev-vdW-DF2": 0.18, "RPBE": 0.03, "ωB97M-V on a cluster": 0.11}, "agreement": "The slab's 3 methods with dispersion span 0.01 eV, or 6% of r²SCAN+rVV10's value.", "zero_point_term_to_add_eV": {"r²SCAN+rVV10": -0.02}}, {"quantity": "reaction energy", "definition": "The energy of the products apart less that of the reactants apart. It's negative where the step releases energy. The surface after was relaxed from this path's end, and may not be in its lowest form.", "eV": {"r²SCAN+rVV10": -2.49, "CCSD(T) on a cluster": -2.44, "HSE06-D3(BJ)": -2.5, "rev-vdW-DF2": -2.73, "RPBE": -2.6, "ωB97M-V on a cluster": -2.4}, "agreement": "The slab's 3 methods with dispersion agree on the sign, and span 0.24 eV, or 10% of r²SCAN+rVV10's value. RPBE, without dispersion, has the same sign as r²SCAN+rVV10.", "zero_point_term_to_add_eV": {"r²SCAN+rVV10": 0.04}}, {"quantity": "reaction energy before anything leaves", "definition": "The energy of the path's end less that of the reactants apart.", "eV": {"r²SCAN+rVV10": -2.67, "CCSD(T) on a cluster": -2.54, "HSE06-D3(BJ)": -2.67, "rev-vdW-DF2": -2.91, "RPBE": -2.63, "ωB97M-V on a cluster": -2.51}, "agreement": "The slab's 3 methods with dispersion agree on the sign, and span 0.24 eV, or 9% of r²SCAN+rVV10's value. RPBE, without dispersion, has the same sign as r²SCAN+rVV10.", "zero_point_term_to_add_eV": {"r²SCAN+rVV10": 0.06}}, {"quantity": "desorption energy of what leaves", "definition": "The energy of the products apart less that of the path's end. It includes the surface's relaxation afterwards, and no barrier to it was searched for.", "eV": {"r²SCAN+rVV10": 0.18, "CCSD(T) on a cluster": 0.1, "HSE06-D3(BJ)": 0.17, "rev-vdW-DF2": 0.18, "RPBE": 0.03, "ωB97M-V on a cluster": 0.11}, "agreement": "The slab's 3 methods with dispersion agree on the sign, and span 0.01 eV, or 6% of r²SCAN+rVV10's value.", "zero_point_term_to_add_eV": {"r²SCAN+rVV10": -0.02}}], "notes": ["A separate search over sites and conformers found no product of this equation alone that lies more than 0.05 eV below this path's."], "states": {"about": "All of these are r²SCAN+rVV10's, unless a key names another method. An atom's number is its place in the cell, and a bonded neighbour is any atom within about 1.3 times the sum of the covalent radii, which at a saddle can be a mere contact. Energies count from the surface before the step, with any arriving gas far away. Stiff vibrations are the harmonic ones above 1300 cm⁻¹, of the atoms around the reacting bonds alone. An atom's moment is that within its Voronoi cell. A slab's gap and edges are those of the whole thin slab at its k-points, surface states and underside included, so they aren't the material's own. Those points omit Γ, so they can overstate even the slab's gap, and serve only to compare states. Where a molecule has no bound empty level, its LUMO is a state of its box. The dipole is the whole cell's, and is positive where its positive end is on top. Bader's charges are left out where their basins were doubtful, and on a slab with covalent bonds between like atoms, where their signs can mislead. Hirshfeld's are on another scale, and are usually several times smaller. ", "in_order": [{"state": "the surface before the step", "is": "a minimum", "lengths_Å": {"Si46–H64": 1.5}, "stiff_vibrations_per_cm": [2146], "bonded_neighbours_Å": {"Si46": "H64 1.50, Si37 2.35, Si45 2.35, Si43 2.35", "H64": "Si46 1.50"}, "hirshfeld_charges_e": {"Si46": 0.06, "H64": -0.07}, "gap_eV": {"r²SCAN+rVV10": 1.43, "HSE06-D3(BJ)": 1.85}, "band_edges_from_the_vacuum_eV": {"r²SCAN+rVV10": {"highest_filled": -5.05, "lowest_empty": -3.62}, "HSE06-D3(BJ)": {"highest_filled": -5.27, "lowest_empty": -3.42}}, "dipole_e_Å": 0.0}, {"state": "the arriving gas", "is": "an atom of F", "bonded_neighbours_Å": {"F73": "none"}, "hirshfeld_charges_e": {"F73": 0.0}, "moments_muB": {"molecule": 1.0, "F73": 1.0}}, {"state": "the path's start", "is": "no minimum, but the point from which DFT's free relaxation began, as the potential's search placed it", "energy_eV": -0.59, "lengths_Å": {"F73–H64": 2.58, "Si46–H64": 1.49}}, {"state": "the path's end", "is": "a minimum", "energy_eV": -2.67, "lengths_Å": {"F73–H64": 0.94, "Si46–H64": 2.45}, "stiff_vibrations_per_cm": [3645], "bonded_neighbours_Å": {"Si46": "Si45 2.32, Si37 2.33, Si43 2.33", "H64": "F73 0.94", "F73": "H64 0.94"}, "hirshfeld_charges_e": {"Si46": 0.02, "H64": 0.13, "F73": -0.21}, "moments_muB": {"cell": 1.0, "Si46": 0.51, "H64": 0.16}, "gap_eV": {"r²SCAN+rVV10": 0.9, "HSE06-D3(BJ)": 1.28}, "dipole_e_Å": -0.26}, {"state": "the surface after the step", "is": "a minimum", "bonded_neighbours_Å": {"Si46": "Si37 2.33, Si45 2.33, Si43 2.33"}, "hirshfeld_charges_e": {"Si46": 0.02}, "moments_muB": {"cell": 1.0, "Si46": 0.67}, "gap_eV": {"r²SCAN+rVV10": 1.11, "HSE06-D3(BJ)": 1.5}, "band_edges_from_the_vacuum_eV": {"r²SCAN+rVV10": {"highest_filled": -5.06, "lowest_empty": -3.95}, "HSE06-D3(BJ)": {"highest_filled": -5.3, "lowest_empty": -3.8}}, "dipole_e_Å": 0.0}, {"state": "the leaving gas", "is": "a molecule of HF", "lengths_Å": {"F73–H64": 0.92}, "stiff_vibrations_per_cm": [4049], "bonded_neighbours_Å": {"H64": "F73 0.92", "F73": "H64 0.92"}, "hirshfeld_charges_e": {"H64": 0.22, "F73": -0.22}, "homo_lumo_gap_eV": {"r²SCAN+rVV10": 9.71, "HSE06-D3(BJ)": 10.72}}]}, "structures": {"about": "Positions in Å of the reacting groups and the atoms that hold them, with the vacuum along +z. The minima and saddles are r²SCAN+rVV10's. The slab is periodic in its plane, so two bonded atoms may be printed a cell apart.", "the path's start": "Si37 5.77 5.54 13.78; Si43 1.94 5.54 13.78; Si45 3.85 2.23 13.78; Si46 3.85 4.44 14.57; H64 3.85 4.44 16.06; F73 3.87 4.61 18.63", "the path's end": "Si37 5.78 5.56 13.77; Si43 1.90 5.56 13.77; Si45 3.84 2.19 13.77; Si46 3.84 4.43 14.39; H64 3.83 5.37 16.65; F73 3.83 6.04 17.30"}, "notes_on_the_results": {"doubts": ["Off the path, the search met a minimum at -3.31 eV in r²SCAN+rVV10, in which bonds have already changed (Si46–F73 formed). So there may be an easier way, and no value counts from it."]}, "run_times": ["search for the step's paths with the learned potential PET-MAD and D3(BJ) (73 atoms): 483 s on 16 vCPUs (AMD EPYC).", "starts for a second search with the learned potential PET-MAD and D3(BJ) (73 atoms): 76 s on 8 vCPUs (AMD EPYC).", "searches for saddles and their ends with a learned potential, and not DFT (73 atoms): 6 s on one shared H100.", "single points on a second search's paths with the learned potential PET-MAD and D3(BJ) (73 atoms): 39 s on 4 vCPUs (AMD EPYC).", "search for the lowest product with the learned potential PET-MAD and D3(BJ) (73 atoms): 55 s on 16 vCPUs (AMD EPYC).", "first guesses at the step's saddles with the learned potential PET-MAD and D3(BJ) (73 atoms): 98 s on 16 vCPUs (AMD EPYC).", "relaxations with a learned potential, and not DFT (71 atoms): 4 s on one shared H100.", "checks of the proposed structures with the learned potential PET-MAD and D3(BJ) (73 atoms): 18 s on 8 vCPUs (AMD EPYC).", "single points of a molecule or a capped cluster in HSE06-D3(BJ), ωB97M-V, r²SCAN+rVV10, in a triple-zeta basis, in PySCF, 6 runs (1 to 24 atoms): 9 to 662 s each on 8 vCPUs (AMD EPYC, Intel Xeon).", "CCSD(T) of a molecule or a capped cluster in a triple-zeta basis, with MP2 in a quadruple-zeta one, in PySCF, 2 runs (22 to 23 atoms): 479 to 2,737 s each on 16 vCPUs (AMD EPYC).", "CCSD(T) of a molecule or a capped cluster in a triple-zeta basis, with MP2 in a quadruple-zeta one, in PySCF, 2 runs (1 to 2 atoms): 7 to 8 s each on 8 vCPUs (AMD EPYC, Intel Xeon).", "CCSD(T) of a molecule or a capped cluster in a triple-zeta basis, with MP2 in a quadruple-zeta one, in PySCF, 2 runs (24 atoms): 2,646 to 3,346 s each on 32 vCPUs (AMD EPYC, Intel Xeon)."]}